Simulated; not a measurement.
{"formula": "Zr4Mn2In5", "space_group": "P2/m", "property": "plasma frequency and Fermi velocity", "method": {"name": "r²SCAN", "program": "The DFT code and BoltzTraP2 26.3.1", "known_error": "In our tests on 28 metals, its plasma frequencies missed the measured ones by 13% in the median and were mostly too high, most of all in the magnets Fe and FeSn, at 1.7 and 2.6 times the measured."}, "notes": ["BoltzTraP2 interpolated the bands from 637 irreducible k-points. The sums over the Fermi surface are at 300 K, without spin–orbit coupling. The plasma frequency is Drude's, unscreened. All electrons are taken to have one mean free path λ, which isn't calculated. Correlations that make electrons heavier are left out.", "These are the figures of the magnetic order that is given, and can change much with that order.", "The remaining notes are on the crystal's structure and ground state.", "r²SCAN can give a metal moments that are too large, or that the real one lacks, and can choose the wrong order."], "values": {"plasma_frequency_eV": 2.98, "rms_fermi_velocity_1e5_m_per_s": 3.81, "resistivity_times_mean_free_path_1e-16_ohm_m2": 23.0, "lowest_plasma_frequency_eV": 1.98, "highest_plasma_frequency_eV": 4.1, "resistivity_times_mean_free_path_along_best_axis_1e-16_ohm_m2": 13.2, "resistivity_times_mean_free_path_along_worst_axis_1e-16_ohm_m2": 45.0, "spin_polarisation_of_current_percent": 15}, "structure": {"cell": {"a": 7.559, "b": 3.334, "c": 9.276, "beta": 94.87}, "sites": [["Zr", "2m", 0.2785, 0, 0.5618], ["Zr", "2m", 0.318, 0, 0.142], ["Mn", "2n", 0.4284, 0.5, 0.369], ["In", "1b", 0, 0.5, 0], ["In", "2n", 0.0479, 0.5, 0.3262], ["In", "2n", 0.3389, 0.5, 0.8542]], "relaxed_in": "r²SCAN", "starting_structure": "a calculated one from the Open Quantum Materials Database"}, "ground_state": {"method": "r²SCAN", "program": "dft", "energy_above_hull_meV_per_atom": 53, "magnetic_order": "ferromagnetic"}, "notes_on_the_results": {"notes": ["The plasma frequency is 4.10 eV along b, 2.44 at 4° from [101] and 1.98 at 7° from [10−1], with a root mean square of 2.98.", "The resistivity times λ is 13.2 × 10⁻¹⁶ Ω m² along b, 30.7 at 6° from [101] and 45.0 at 6° from [10−1], with a harmonic mean of 23.0.", "The mean plasma frequency is 2.26 eV for the majority spin and 1.94 eV for the minority spin, which add in squares. In these sums the two spins have 0.23 and 0.27 states per eV and atom, with root-mean-square velocities of 4.29 and 3.36 × 10⁵ m/s. With one relaxation time, the current's spin polarisation is 15%, in favour of the majority spin."]}, "run_times": {"this_property": ["r²SCAN single point with band energies, 5 runs (11 atoms, 480 k-points, spin-polarised): from 38 s (bands at 88 k-points) to 72 s (bands at 637 k-points) on 16 vCPUs (AMD EPYC), summing to 4.5 min.", "BoltzTraP2, band interpolation and Boltzmann transport, 3 runs (11 atoms, 16 bands): from 4 s (88 irreducible k-points) to 6 s (637 irreducible k-points) on 4 vCPUs (Intel Xeon), summing to 15 s.", "Together these used 72 vCPU-minutes."]}}